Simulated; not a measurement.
{"series": "on α-cristobalite SiO₂(101) with 4.9 single silanols per nm²: first Hf(NEtMe)₄ binds at O–H and loses NEtMe as HNEtMe; and in this step H₂O replaces the grafted group's NEtMe with OH, releasing HNEtMe, with or without a helper, whose own adsorption counts in energies from the gas", "what_changes": "the helping molecule", "about": "These values are gathered from the members' own records, and the series may have further members that aren't given here. A pair of members is compared in the methods that have both. The methods disagree on it if two put it in opposite orders, each by more than any stated margin, and it's otherwise too close to tell if one is within that margin. Signs are counted likewise. A percentage is null where the mean size is within the margin. Agreement between methods doesn't show that they're right.", "quantities": [{"quantity": "the adsorption energy, in eV", "methods_and_checks": ["Plane-wave PAW DFT on slabs in the DFT code, with no zero-point terms. A learned potential proposed the structures, r²SCAN+rVV10 converged them, and any other method is a single point on those. This sort of step missed our check against measurements. Against 4 measured apparent activation energies, of silanes with silica's OH and of water with Al–CH₃, with zero-point terms added, r²SCAN+rVV10 was off by 0.27 eV on average (31% of their mean size), and too low in 2. On the same structures the error was 0.26 eV (30%) in HSE06-D3(BJ), 0.28 eV (33%) in rev-vdW-DF2, 0.48 eV (56%) in RPBE. Of 5 differences over 0.3 eV between those cases, r²SCAN+rVV10 had the right sign in 3, and was off by 0.45 eV (55%) on average. One reference was measured in supercritical CO₂, and one is our slope through two measured rates. No barrier of a metal precursor, or on a nitride, was checked. As a rough test of energies, one molecule's ligand exchanges in r²SCAN+rVV10 released this share of a whole cycle's measured heat, which includes the film's condensation: 72% for Al₂O₃. RPBE has no dispersion term, so can put a state that dispersion binds, as it does a large adsorbed molecule, far too high. The methods' agreement is therefore also counted without it."], "members": [{"member": "none", "note": "Its own record lists a doubt.", "r²SCAN+rVV10": -0.79, "HSE06-D3(BJ)": -0.74, "rev-vdW-DF2": -0.72, "RPBE": -0.26, "ωB97M-V": -0.73}, {"member": "one H₂O from the gas, which passes the proton on", "r²SCAN+rVV10": -1.33, "HSE06-D3(BJ)": -1.25, "rev-vdW-DF2": -1.24, "RPBE": -0.51, "ωB97M-V": -1.21}], "agreement": {"margin": 0.03, "all methods but RPBE": {"on_each_member's_sign": {"agree": 2, "disagree": 0}, "on_each_pair's_order": {"agree": 1, "disagree": 0}}, "all methods": {"on_each_member's_sign": {"agree": 2, "disagree": 0}, "on_each_pair's_order": {"agree": 1, "disagree": 0}}, "HSE06-D3(BJ) against r²SCAN+rVV10": {"on_each_member's_sign": {"agree": 2, "disagree": 0}, "on_each_pair's_order": {"agree": 1, "disagree": 0}, "mean_difference": 0.065, "mean_absolute_difference_as_percent_of_the_mean_size": 6.1, "mean_absolute_difference_in_changes_between_members_as_percent_of_their_mean_size": 5.6}, "rev-vdW-DF2 against r²SCAN+rVV10": {"on_each_member's_sign": {"agree": 2, "disagree": 0}, "on_each_pair's_order": {"agree": 1, "disagree": 0}, "mean_difference": 0.08, "mean_absolute_difference_as_percent_of_the_mean_size": 7.5, "mean_absolute_difference_in_changes_between_members_as_percent_of_their_mean_size": 3.7}, "ωB97M-V against r²SCAN+rVV10": {"on_each_member's_sign": {"agree": 2, "disagree": 0}, "on_each_pair's_order": {"agree": 1, "disagree": 0}, "mean_difference": 0.09, "mean_absolute_difference_as_percent_of_the_mean_size": 8.5, "mean_absolute_difference_in_changes_between_members_as_percent_of_their_mean_size": 11.1}, "RPBE against r²SCAN+rVV10": {"on_each_member's_sign": {"agree": 2, "disagree": 0}, "on_each_pair's_order": {"agree": 1, "disagree": 0}, "mean_difference": 0.675, "mean_absolute_difference_as_percent_of_the_mean_size": 63.7, "mean_absolute_difference_in_changes_between_members_as_percent_of_their_mean_size": 53.7}}}, {"quantity": "the reaction energy, in eV", "methods_and_checks": ["Plane-wave PAW DFT on slabs in the DFT code, with no zero-point terms. A learned potential proposed the structures, r²SCAN+rVV10 converged them, and any other method is a single point on those. This sort of step missed our check against measurements. Against 4 measured apparent activation energies, of silanes with silica's OH and of water with Al–CH₃, with zero-point terms added, r²SCAN+rVV10 was off by 0.27 eV on average (31% of their mean size), and too low in 2. On the same structures the error was 0.26 eV (30%) in HSE06-D3(BJ), 0.28 eV (33%) in rev-vdW-DF2, 0.48 eV (56%) in RPBE. Of 5 differences over 0.3 eV between those cases, r²SCAN+rVV10 had the right sign in 3, and was off by 0.45 eV (55%) on average. One reference was measured in supercritical CO₂, and one is our slope through two measured rates. No barrier of a metal precursor, or on a nitride, was checked. As a rough test of energies, one molecule's ligand exchanges in r²SCAN+rVV10 released this share of a whole cycle's measured heat, which includes the film's condensation: 72% for Al₂O₃. RPBE has no dispersion term, so can put a state that dispersion binds, as it does a large adsorbed molecule, far too high. The methods' agreement is therefore also counted without it."], "members": [{"member": "none", "note": "Its own record lists a doubt.", "r²SCAN+rVV10": -0.62, "HSE06-D3(BJ)": -0.59, "rev-vdW-DF2": -0.6, "RPBE": -1.2, "ωB97M-V": -0.58}, {"member": "one H₂O from the gas, which passes the proton on", "r²SCAN+rVV10": -0.62, "HSE06-D3(BJ)": -0.59, "rev-vdW-DF2": -0.59, "RPBE": -1.2, "ωB97M-V": -0.58}], "agreement": {"margin": 0.03, "all methods but RPBE": {"on_each_member's_sign": {"agree": 2, "disagree": 0}, "on_each_pair's_order": {"agree": 0, "disagree": 0, "too_close_to_tell": 1}}, "all methods": {"on_each_member's_sign": {"agree": 2, "disagree": 0}, "on_each_pair's_order": {"agree": 0, "disagree": 0, "too_close_to_tell": 1}}, "HSE06-D3(BJ) against r²SCAN+rVV10": {"on_each_member's_sign": {"agree": 2, "disagree": 0}, "on_each_pair's_order": {"agree": 0, "disagree": 0, "too_close_to_tell": 1}, "mean_difference": 0.03, "mean_absolute_difference_as_percent_of_the_mean_size": 4.8, "mean_absolute_difference_in_changes_between_members_as_percent_of_their_mean_size": null}, "rev-vdW-DF2 against r²SCAN+rVV10": {"on_each_member's_sign": {"agree": 2, "disagree": 0}, "on_each_pair's_order": {"agree": 0, "disagree": 0, "too_close_to_tell": 1}, "mean_difference": 0.025, "mean_absolute_difference_as_percent_of_the_mean_size": 4.0, "mean_absolute_difference_in_changes_between_members_as_percent_of_their_mean_size": null}, "ωB97M-V against r²SCAN+rVV10": {"on_each_member's_sign": {"agree": 2, "disagree": 0}, "on_each_pair's_order": {"agree": 0, "disagree": 0, "too_close_to_tell": 1}, "mean_difference": 0.04, "mean_absolute_difference_as_percent_of_the_mean_size": 6.5, "mean_absolute_difference_in_changes_between_members_as_percent_of_their_mean_size": null}, "RPBE against r²SCAN+rVV10": {"on_each_member's_sign": {"agree": 2, "disagree": 0}, "on_each_pair's_order": {"agree": 0, "disagree": 0, "too_close_to_tell": 1}, "mean_difference": -0.58, "mean_absolute_difference_as_percent_of_the_mean_size": 93.5, "mean_absolute_difference_in_changes_between_members_as_percent_of_their_mean_size": null}}}]}